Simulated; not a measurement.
{"formula": "Mo4Al3", "space_group": "I4/mmm", "property": "electric field gradients and quadrupole couplings", "method": {"name": "r²SCAN", "program": "dft", "known_error": "In our tests on 74 crystals, none a known magnet or with a U, 83 quadrupole couplings lay typically 10% from the measured ones, but small ones can be far off, and in four salts with nearly degenerate d orbitals Fe's Mössbauer splittings were mostly 1.6 to 3 times too large."}, "notes": ["The gradients are for atoms at rest. Vzz is the tensor's principal value of largest size. A coupling is the size of eQVzz/h, for the isotope's tabulated quadrupole moment Q (Stone, IAEA, INDC(NDS)-0833, 2021). A site's number counts its element's sites in the structure's order.", "The gradients are those of the magnetic state, whose order, uneven filling of the orbitals or slight distortion can give a site a gradient or an asymmetry that the structure's symmetry forbids. Where it makes a site's atoms differ, the largest is given. An NQR line leaves out the hyperfine field of that order, which would split it."], "caution": "Some of these results are doubtful; see the notes after them.", "structure": {"cell": {"a": 3.234, "c": 20.483}, "sites": [["Mo", "4e", 0, 0, 0.1397], ["Mo", "4e", 0, 0, 0.4267], ["Al", "2a", 0, 0, 0], ["Al", "4e", 0, 0, 0.2864]], "relaxed_in": "r²SCAN", "starting_structure": "a calculated one from the Alexandria database"}, "values": {"sites": {"Mo1": {"Vzz_1e21_V_per_m2": -1.27, "asymmetry": 0.0, "isotope": "95Mo", "quadrupole_coupling_size_MHz": 0.674, "highest_NQR_line_MHz": 0.202}, "Mo2": {"Vzz_1e21_V_per_m2": -5.35, "asymmetry": 0.0, "isotope": "95Mo", "quadrupole_coupling_size_MHz": 2.85, "highest_NQR_line_MHz": 0.854}, "Al1": {"Vzz_1e21_V_per_m2": -1.24, "asymmetry": 0.0, "Vzz_axis": "along c (towards a neighbouring Mo)", "isotope": "27Al", "quadrupole_coupling_size_MHz": 4.38, "highest_NQR_line_MHz": 1.31}, "Al2": {"Vzz_1e21_V_per_m2": -1.98, "asymmetry": 0.0, "Vzz_axis": "along c (towards a neighbouring Mo)", "isotope": "27Al", "quadrupole_coupling_size_MHz": 7.01, "highest_NQR_line_MHz": 2.1}}}, "ground_state": {"method": "r²SCAN", "program": "dft", "energy_above_hull_meV_per_atom": 75, "magnetic_order": "ferromagnetic", "kind_of_order_is_decided_in_this_method": false}, "notes_on_the_results": {"notes": ["By Löwdin's projections, Al1's p orbital along the axis of Vzz holds 0.82 electrons, and the two across it 0.75 each on average; Al2's p orbital along the axis of Vzz holds 0.84 electrons, and the two across it 0.69 each on average. These counts move charge from anions to cations, so they compare only between sites with like neighbours, and to about 0.03 electron. In our tests an imbalance of under 0.2 electron followed the gradient poorly.", "At Mo1 and Mo2, a coarser mesh of k-points may change the gradient by up to a quarter, or by 0.04 × 10²¹ V/m² where it is small.", "The remaining notes are on the crystal's structure and ground state.", "The magnetic order is undecided, since the lowest states are too close to rank with confidence. DFT often gives a metal weak moments that the real one lacks, so this one's may not be real."]}, "run_times": {"this_property": ["r²SCAN single point with electric field gradients, 2 runs (7 atoms, spin-polarised): 28 s (3,888 k-points) and 33 s (2,048 k-points) on 16 vCPUs (AMD EPYC).", "r²SCAN single point (7 atoms, 1,024 k-points, spin-polarised): 61 s on 4 vCPUs (AMD EPYC).", "Together these used 20 vCPU-minutes."]}}